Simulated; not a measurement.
{"formula": "K2UHfN4", "space_group": "P2/m", "property": "effective masses", "method": {"name": "r²SCAN without spin–orbit coupling or phonons, as the bare bands' conductivity masses, averaged over each edge's carriers at 300 K", "program": "The DFT code and BoltzTraP2 26.3.1", "known_error": "We have no test on f bands, whose masses depend strongly on the functional."}, "notes": ["A carrier's mass is the harmonic mean over directions.", "The distance to the next band is the least at one k-point, among the states within 0.1 eV of the edge.", "In reality an actinide's 5f bands are much changed by spin–orbit coupling and by correlation, which are left out, so the figures for any edge that is made of them are only a rough guide.", "Coordinates of k are in the reciprocal axes of the conventional cell.", "The remaining notes are on the crystal's structure and ground state.", "In our tests against measurement, r²SCAN bound U₂N₃ too strongly, by 0.12 to 0.15 eV per atom, though it had UN's formation energy right.", "The gap in r²SCAN is typically 20 to 30% too narrow, by our tests.", "With spin–orbit coupling a gap in r²SCAN is usually too narrow, so it needn't be nearer the real one than the gap without."], "caution": "Some of these results are doubtful; see the notes after them.", "values": {"electron_mass_mₑ": 2.9, "electron_masses_by_direction_mₑ": {"along b": 1.4, "at 19° from [10−1]": 4.1, "at 10° from [101]": 11}, "electron_density_of_states_mass_mₑ": 3.4, "effective_density_of_conduction_states_at_300_K_per_cm3": 1.6e+20, "conduction_bottom_at": "zone-boundary point k = (0.5, 0, −0.5)", "distance_to_the_next_conduction_band_eV": 0.43, "hole_mass_mₑ": 1.1, "hole_masses_by_direction_mₑ": {"at 2° from a": 0.77, "along b": 0.92, "at 2° from the normal to the ab plane": 3.9}, "hole_density_of_states_mass_mₑ": 1.4, "effective_density_of_valence_states_at_300_K_per_cm3": 4.1e+19, "valence_top_at": "zone-boundary point k = (0.5, 0.5, −0.5)", "distance_to_the_next_valence_band_eV": 0.56}, "structure": {"cell": {"a": 5.757, "b": 3.447, "c": 6.657, "beta": 106.7}, "sites": [["K", "1a", 0, 0, 0], ["K", "1e", 0.5, 0.5, 0], ["U", "1f", 0, 0.5, 0.5], ["Hf", "1g", 0.5, 0, 0.5], ["N", "2m", 0.2195, 0, 0.6654], ["N", "2n", 0.2695, 0.5, 0.3358]], "relaxed_in": "r²SCAN", "starting_structure": "a calculated one from the Alexandria database"}, "ground_state": {"method": "r²SCAN", "program": "dft", "energy_above_hull_meV_per_atom": 0, "magnetic_order": "none"}, "notes_on_the_results": {"notes": ["HSE06 puts the valence top at zone-boundary point k = (0.5, 0, −0.5), so the holes' masses may differ from these.", "The gap of these bands, 1.14 eV, is well under HSE06's with spin–orbit coupling, 2.12, so their edges may be other states than the real ones, or have other shapes."]}, "run_times": {"this_property": ["r²SCAN single point with band energies (8 atoms, 72 k-points, bands at 121 k-points): 15 s on 4 vCPUs (Intel Xeon).", "r²SCAN single point with band energies, 4 runs (8 atoms, 72 k-points): from 7 s (bands at 283 k-points) to 9 s (bands at 257 k-points) on 16 vCPUs (Intel Xeon), summing to 31 s.", "BoltzTraP2, band interpolation and Boltzmann transport (8 atoms, 3 bands, 625 irreducible k-points): 8 s on 4 vCPUs (AMD EPYC).", "Together these used 9.8 vCPU-minutes."]}}